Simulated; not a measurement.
{"formula": "La6Mg2ON", "space_group": "Fm-3m", "property": "plasma frequency and Fermi velocity", "method": {"name": "r²SCAN+rVV10", "program": "The DFT code and BoltzTraP2 26.3.1", "known_error": "In our tests on 28 metals, its plasma frequencies missed the measured ones by 13% in the median and were mostly too high, most of all in the magnets Fe and FeSn, at 1.7 and 2.6 times the measured."}, "notes": ["BoltzTraP2 interpolated the bands from 3276 irreducible k-points. The sums over the Fermi surface are at 300 K, without spin–orbit coupling. The plasma frequency is Drude's, unscreened. All electrons are taken to have one mean free path λ, which isn't calculated. Correlations that make electrons heavier are left out."], "structure": {"cell": {"a": 10.259}, "sites": [["La", "24e", 0.2522, 0, 0], ["Mg", "8c", 0.25, 0.25, 0.25], ["O", "4a", 0, 0, 0], ["N", "4b", 0.5, 0.5, 0.5]], "relaxed_in": "r²SCAN+rVV10", "starting_structure": "a calculated one from the Alexandria database"}, "values": {"plasma_frequency_eV": 4.04, "rms_fermi_velocity_1e5_m_per_s": 4.75, "resistivity_times_mean_free_path_1e-16_ohm_m2": 14.8}, "ground_state": {"method": "r²SCAN+rVV10", "program": "dft", "energy_above_hull_meV_per_atom": 0, "magnetic_order": "none"}, "notes_on_the_results": {"notes": ["On their own k-mesh, these sums have 0.75 states per eV and atom at the Fermi level."]}, "run_times": {"this_property": ["r²SCAN+rVV10 single point with band energies, 2 runs (10 atoms, 6×6×6 k-mesh): 14 s (bands at 20 k-points) and 16 s (bands at 35 k-points) on 4 vCPUs (AMD EPYC).", "r²SCAN+rVV10 single point with band energies, 12 runs (10 atoms, 6×6×6 k-mesh): from 11 s (bands at 84 k-points) to 51 s (bands at 1,638 k-points) on 16 vCPUs (AMD EPYC), summing to 4.8 min.", "BoltzTraP2, band interpolation and Boltzmann transport, 6 runs (10 atoms): from 4 s (7 bands, 20 irreducible k-points) to 23 s (8 bands, 1,240 irreducible k-points) on 4 vCPUs (AMD EPYC), summing to 47 s.", "BoltzTraP2, band interpolation and Boltzmann transport (10 atoms, 8 bands, 3,276 irreducible k-points): 3.1 min on 32 vCPUs (AMD EPYC).", "Together these used 3.0 vCPU-hours."]}}